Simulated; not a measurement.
{"formula": "Sr2GdCu2GaO7", "space_group": "Ima2", "property": "Bader charges", "method": {"name": "r²SCAN+U (U = 3 eV on Cu), with Bader's analysis of the density", "program": "our DFT code", "known_error": "In our tests on over 100 crystals, our DFT code's and VASP's mean charges of an element differed by 0.01 e in the median, and by about 0.3 e at most, in perchlorates, where our DFT code's match a calculation with all the electrons."}, "notes": ["Sites are numbered by element in the order of the structure's list, and are given only where an element's atoms differ by 0.05 e or more.", "A Bader charge is not an oxidation state: in a salt it's usually smaller, and in an alloy it also counts how the atoms share the space.", "Our own script averages the atoms' charges, and gives any maximum of the density on a bond between two like atoms of a non-metal or metalloid to those atoms.", "The remaining notes are on the crystal's structure and ground state.", "In our tests on ten oxides and oxychlorides of divalent Cu, the gap in r²SCAN with a U missed measured ones by 0.4 eV on average, and was from 1.0 too narrow to 0.4 too wide.", "r²SCAN+U can choose the wrong magnetic order, or give one to a crystal that really has none."], "caution": "The crystal's structure or ground state is in some doubt; see the notes after the results.", "structure": {"cell": {"a": 22.869, "b": 5.505, "c": 5.407}, "sites": [["Sr", "8c", 0.1512, 0.0163, 0], ["Gd", "4a", 0, 0, -0.0032], ["Cu", "8c", 0.0742, 0.5008, -0.0034], ["Ga", "4b", 0.25, 0.5704, 0.0376], ["O", "4b", 0.25, 0.6209, 0.3848], ["O", "8c", 0.0633, 0.2472, 0.749], ["O", "8c", 0.066, 0.7516, 0.2447], ["O", "8c", 0.1765, 0.0447, 0.4732]], "relaxed_in": "r²SCAN+U (U = 3 eV on Cu)", "starting_structure": "a calculated one from the Open Quantum Materials Database"}, "values": {"mean_charges_e": {"Sr": 1.61, "Gd": 2.15, "Cu": 1.1, "Ga": 1.85, "O": -1.35}, "charges_of_unlike_sites_e": {"O1": -1.41, "O2": -1.3, "O3": -1.3, "O4": -1.41}, "mean_basin_volumes_Å3": {"Sr": 16.4, "Gd": 13.6, "Cu": 9.8, "Ga": 9.6, "O": 13.5}}, "ground_state": {"method": "r²SCAN+U", "program": "our DFT code", "energy_above_hull_meV_per_atom": 0, "magnetic_order": "antiferromagnetic", "kind_of_order_is_decided_in_this_method": false}, "notes_on_the_results": {"notes": ["The remaining notes are on the crystal's structure and ground state.", "The magnetic order is undecided, since the lowest states are too close to rank with confidence.", "In rougher runs, whose k-points may differ, another magnetic order has nearly the lowest one's energy, and a gap in r²SCAN+U that is about 0.3 eV narrower."]}, "run_times": {"this_property": ["Our DFT code, r²SCAN+U single point with Bader charges (26 atoms, 147 k-points, spin-polarised): 3.7 min on 16 vCPUs (AMD EPYC)."]}}